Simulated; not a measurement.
{"formula": "SrLaMgTaO6", "space_group": "Pc", "property": "Raman spectrum", "method": {"name": "harmonic modes at Γ, from force constants, Born charges and Raman tensors by perturbation theory in r²SCAN, with Placzek's formula for a powder's areas at 532 nm and 300 K, off resonance", "program": "The DFT code, with our own scripts for the modes, their symmetries and their areas", "known_error": "In our tests on 40 insulators, half of 110 measured Raman lines were met within 1.4%, and nine in ten within 7%; the line of largest area was the one that is measured strongest in 8 of 10 crystals (whose spectra we took from memory), and no efficiency was set against a measured one."}, "notes": ["Strongest means of largest area. Widths aren't calculated, and a narrow line may stand taller.", "Only a few kinds of bond are examined in naming a mode's motion, so it may also stretch others.", "Polar modes are given at their transverse frequencies, with only the Raman area that is scattered within about 15 cm⁻¹ of those. Their longitudinal and oblique waves scatter at other frequencies, and are left out of the lines, the total and the shares.", "Stability away from Γ wasn't calculated.", "The values leave out spin–orbit coupling.", "The remaining notes are on the crystal's structure and ground state.", "In a wide-gap oxide of Ti, V, Nb, Ta, Mo or W, the gap in r²SCAN is typically 0 to 15% below the measured edge of absorption, by our tests."], "structure": {"cell": {"a": 5.629, "b": 5.666, "c": 9.751, "beta": 125.24}, "sites": [["Sr", "2a", 0, 0.2248, 0], ["La", "2a", 0.4856, 0.2854, 0.4982], ["Mg", "2a", 0.2448, 0.248, 0.7501], ["Ta", "2a", 0.7448, 0.247, 0.2497], ["O", "2a", 0.0004, 0.4804, 0.7882], ["O", "2a", 0.068, 0.0427, 0.2914], ["O", "2a", 0.4407, 0.4652, 0.2169], ["O", "2a", 0.5013, 0.0345, 0.7092], ["O", "2a", 0.5651, 0.2691, 0.0067], ["O", "2a", 0.9074, 0.2355, 0.4943]], "relaxed_in": "r²SCAN", "starting_structure": "a calculated one from the Materials Project"}, "values": {"lines_allowed_by_symmetry": 57, "strongest_line_cm-1": 783, "strongest_line_percent_of_area": 17, "strongest_line_efficiency_1e-9_per_cm_per_sr": 93, "total_efficiency_1e-9_per_cm_per_sr": 550, "lines": [{"frequency_cm-1": 80, "symmetry": "A′", "area_percent_of_strongest": 9, "kinetic_energy_and_motion": "La 72%, Ta 19%"}, {"frequency_cm-1": 83, "symmetry": "A″", "area_percent_of_strongest": "<1", "kinetic_energy_and_motion": "Ta 38%, La 38%, Sr 16%"}, {"frequency_cm-1": 96, "symmetry": "A′", "area_percent_of_strongest": 4, "kinetic_energy_and_motion": "Sr 59%, Ta 20%, O 18%"}, {"frequency_cm-1": 97, "symmetry": "A″", "area_percent_of_strongest": 1, "kinetic_energy_and_motion": "La 63%, Sr 28%"}, {"frequency_cm-1": 117, "symmetry": "A′", "area_percent_of_strongest": 19, "kinetic_energy_and_motion": "La 41%, O 36%, Sr 21%"}, {"frequency_cm-1": 119, "symmetry": "A″", "area_percent_of_strongest": 1, "kinetic_energy_and_motion": "Sr 67%, La 23%"}, {"frequency_cm-1": 129, "symmetry": "A′", "area_percent_of_strongest": 48, "kinetic_energy_and_motion": "La 63%, O 16%"}, {"frequency_cm-1": 132, "symmetry": "A″", "area_percent_of_strongest": 10, "kinetic_energy_and_motion": "O 37%, La 28%, Ta 20%"}, {"frequency_cm-1": 134, "symmetry": "A″", "area_percent_of_strongest": 50, "kinetic_energy_and_motion": "O 52%, La 40%"}, {"frequency_cm-1": 143, "symmetry": "A″", "area_percent_of_strongest": 14, "kinetic_energy_and_motion": "O 57%, Sr 19%, Ta 17%"}, {"frequency_cm-1": 143, "symmetry": "A′", "area_percent_of_strongest": 7, "kinetic_energy_and_motion": "Ta 36%, Sr 22%, O 21%"}, {"frequency_cm-1": 144, "symmetry": "A″", "area_percent_of_strongest": 11, "kinetic_energy_and_motion": "Ta 37%, Sr 35%"}, {"frequency_cm-1": 149, "symmetry": "A′", "area_percent_of_strongest": 5, "kinetic_energy_and_motion": "Sr 70%, Ta 16%"}, {"frequency_cm-1": 160, "symmetry": "A′", "area_percent_of_strongest": 4, "kinetic_energy_and_motion": "Sr 25%, O 25%, Ta 24%"}, {"frequency_cm-1": 161, "symmetry": "A″", "area_percent_of_strongest": 10, "kinetic_energy_and_motion": "O 42%, Ta 41%"}, {"frequency_cm-1": 164, "symmetry": "A″", "area_percent_of_strongest": 6, "kinetic_energy_and_motion": "Sr 50%, O 28%"}, {"frequency_cm-1": 176, "symmetry": "A″", "area_percent_of_strongest": "<1", "kinetic_energy_and_motion": "Sr 34%, La 33%, O 29%"}, {"frequency_cm-1": 178, "symmetry": "A′", "area_percent_of_strongest": 15, "kinetic_energy_and_motion": "Sr 45%, O 37%, La 18%"}, {"frequency_cm-1": 244, "symmetry": "A′", "area_percent_of_strongest": 4, "kinetic_energy_and_motion": "O 82%"}, {"frequency_cm-1": 247, "symmetry": "A″", "area_percent_of_strongest": 4, "kinetic_energy_and_motion": "O 83%"}, {"frequency_cm-1": 249, "symmetry": "A′", "area_percent_of_strongest": 8, "kinetic_energy_and_motion": "O 91%"}, {"frequency_cm-1": 253, "symmetry": "A″", "area_percent_of_strongest": 4, "kinetic_energy_and_motion": "O 91%"}, {"frequency_cm-1": 260, "symmetry": "A′", "area_percent_of_strongest": 15, "kinetic_energy_and_motion": "O 77%, Ta 18%"}, {"frequency_cm-1": 265, "symmetry": "A″", "area_percent_of_strongest": 5, "kinetic_energy_and_motion": "O 63%, Ta 17%, Mg 15%"}, {"frequency_cm-1": 267, "symmetry": "A′", "area_percent_of_strongest": 6, "kinetic_energy_and_motion": "O 74%, Ta 23%"}, {"frequency_cm-1": 276, "symmetry": "A′", "area_percent_of_strongest": 1, "kinetic_energy_and_motion": "O 82%"}, {"frequency_cm-1": 294, "symmetry": "A″", "area_percent_of_strongest": 3, "kinetic_energy_and_motion": "O 74%, Mg 18%"}, {"frequency_cm-1": 304, "symmetry": "A′", "area_percent_of_strongest": 2, "kinetic_energy_and_motion": "O 73%, Mg 15%"}, {"frequency_cm-1": 305, "symmetry": "A″", "area_percent_of_strongest": 1, "kinetic_energy_and_motion": "O 83%"}, {"frequency_cm-1": 310, "symmetry": "A″", "area_percent_of_strongest": "<1", "kinetic_energy_and_motion": "Mg 46%, O 45%"}, {"frequency_cm-1": 317, "symmetry": "A′", "area_percent_of_strongest": 3, "kinetic_energy_and_motion": "O 86%"}, {"frequency_cm-1": 319, "symmetry": "A″", "area_percent_of_strongest": 3, "kinetic_energy_and_motion": "O 49%, Mg 49%; stretches Mg–O"}, {"frequency_cm-1": 344, "symmetry": "A′", "area_percent_of_strongest": 11, "kinetic_energy_and_motion": "O 56%, Mg 41%"}, {"frequency_cm-1": 351, "symmetry": "A′", "area_percent_of_strongest": 4, "kinetic_energy_and_motion": "Mg 83%; stretches Mg–O"}, {"frequency_cm-1": 352, "symmetry": "A″", "area_percent_of_strongest": 3, "kinetic_energy_and_motion": "Mg 90%; stretches Mg–O"}, {"frequency_cm-1": 356, "symmetry": "A′", "area_percent_of_strongest": 4, "kinetic_energy_and_motion": "Mg 50%, O 46%"}, {"frequency_cm-1": 363, "symmetry": "A′", "area_percent_of_strongest": 5, "kinetic_energy_and_motion": "O 61%, Mg 37%"}, {"frequency_cm-1": 383, "symmetry": "A″", "area_percent_of_strongest": 7, "kinetic_energy_and_motion": "O 93%"}, {"frequency_cm-1": 406, "symmetry": "A″", "area_percent_of_strongest": "<1", "kinetic_energy_and_motion": "O 59%, Mg 30%"}, {"frequency_cm-1": 410, "symmetry": "A′", "area_percent_of_strongest": 6, "kinetic_energy_and_motion": "O 62%, Mg 26%"}, {"frequency_cm-1": 426, "symmetry": "A″", "area_percent_of_strongest": 36, "kinetic_energy_and_motion": "O 99%"}, {"frequency_cm-1": 434, "symmetry": "A′", "area_percent_of_strongest": 43, "kinetic_energy_and_motion": "O 100%"}, {"frequency_cm-1": 440, "symmetry": "A′", "area_percent_of_strongest": 47, "kinetic_energy_and_motion": "O 100%"}, {"frequency_cm-1": 466, "symmetry": "A″", "area_percent_of_strongest": 1, "kinetic_energy_and_motion": "O 83%"}, {"frequency_cm-1": 491, "symmetry": "A″", "area_percent_of_strongest": "<1", "kinetic_energy_and_motion": "O 94%"}, {"frequency_cm-1": 556, "symmetry": "A′", "area_percent_of_strongest": 13, "kinetic_energy_and_motion": "O 99%; stretches Ta–O"}, {"frequency_cm-1": 557, "symmetry": "A′", "area_percent_of_strongest": 3, "kinetic_energy_and_motion": "O 96%; stretches Ta–O"}, {"frequency_cm-1": 564, "symmetry": "A″", "area_percent_of_strongest": 14, "kinetic_energy_and_motion": "O 99%; stretches Ta–O"}, {"frequency_cm-1": 566, "symmetry": "A″", "area_percent_of_strongest": 3, "kinetic_energy_and_motion": "O 97%; stretches Ta–O"}, {"frequency_cm-1": 567, "symmetry": "A′", "area_percent_of_strongest": 2, "kinetic_energy_and_motion": "O 100%; stretches Ta–O"}, {"frequency_cm-1": 577, "symmetry": "A″", "area_percent_of_strongest": 4, "kinetic_energy_and_motion": "O 97%; stretches Ta–O"}, {"frequency_cm-1": 584, "symmetry": "A′", "area_percent_of_strongest": 4, "kinetic_energy_and_motion": "O 98%; stretches Ta–O"}, {"frequency_cm-1": 588, "symmetry": "A′", "area_percent_of_strongest": 2, "kinetic_energy_and_motion": "O 98%; stretches Ta–O"}, {"frequency_cm-1": 592, "symmetry": "A″", "area_percent_of_strongest": "<1", "kinetic_energy_and_motion": "O 92%; stretches Ta–O"}, {"frequency_cm-1": 688, "symmetry": "A″", "area_percent_of_strongest": "<1", "kinetic_energy_and_motion": "O 99%; stretches Ta–O and Mg–O"}, {"frequency_cm-1": 769, "symmetry": "A″", "area_percent_of_strongest": "<1", "kinetic_energy_and_motion": "O 100%; stretches Ta–O"}, {"frequency_cm-1": 783, "symmetry": "A′", "area_percent_of_strongest": 100, "kinetic_energy_and_motion": "O 100%; stretches Ta–O"}], "optical_modes_by_where_symmetry_allows_them": {"Raman and infrared": "28A′ + 29A″"}, "mean_electronic_permittivity": 4.17}, "ground_state": {"method": "r²SCAN", "program": "dft", "energy_above_hull_meV_per_atom": 0, "magnetic_order": "none"}, "notes_on_the_results": {"notes": ["In the vibration at 783 cm⁻¹, with the largest move of an atom taken as 0.1 Å, the first-order changes of length include +0.08 to +0.10 Å for Ta–O (1.97 to 2.00 Å long, and changing most at 1.97), −0.10 to −0.07 Å for Mg–O (2.08 to 2.09 Å long), −0.02 to +0.01 Å for La–O (2.41 to 2.86 Å long, and changing most at 2.46) and −0.02 to 0.00 Å for Sr–O (2.50 to 2.83 Å long, and changing most at 2.52).", "For the three strongest lines, the sites with at least 15% of the kinetic energy are: O5 (20%), O3 (18%), O1 (17%), O2 (16%) and O4 (15%) in the A′ line at 783 cm⁻¹; La (40%), O4 (20%) and O3 (17%) in the A″ line at 134 cm⁻¹; La (63%) in the A′ line at 129 cm⁻¹. An element's sites are numbered in the structure's order."]}, "run_times": {"this_property": ["r²SCAN DFPT Γ-point phonons, permittivity and Born charges with their ground state (20 atoms, 36 k-points, further k-points of its own for the field's response): 65 s on 16 vCPUs (AMD EPYC).", "r²SCAN DFPT Raman tensors and χ⁽²⁾ with their ground state (20 atoms, 18 k-points, 32-point k-mesh for the density and further k-points of its own for the field's response): 1.7 min on 16 vCPUs (AMD EPYC).", "Together these used 44 vCPU-minutes."]}}